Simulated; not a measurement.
{"material": "TaRh₃ on Si(110)", "family": "metallic compounds on silicon and germanium", "design": {"semiconductor": "Si", "face": "(110)", "contact": "TaRh3"}, "name": "TaRh₃ on Si(110)", "semiconductor": "Si", "semiconductor_face": "(110)", "contact": "TaRh3", "contact_structure": "relaxed from COD 1537859", "contact_space_group": "Pm-3m", "spin": "none, so any magnetic order is left out", "terminating_element": null, "segregated_element": null, "method": "Periodic cells of alternating semiconductor and contact, each with two interfaces and its own orientation of the contact, which takes the strain. The learned potential PET-MAD chose each cell's endings and arrangement. Our DFT code then relaxed all but the semiconductor's middle in r²SCAN (PAW, 480 eV). A barrier joins r²SCAN's Fermi level to the bulk's HSE06 band edges through the electrostatic potential in that middle, with spin–orbit coupling in the valence edge. It and the interface energy are means of the cell's two interfaces. The interface energy is against the bulk semiconductor and the strained contact, whose strain energy is the learned potential's, at the chemical potentials given, and against the pure element for any added atoms. A relaxation has settled once its forces are under 0.12 eV/Å and the next step promises under 0.03 eV, or once they are under 0.35 eV/Å and two steps have gained under 0.03 eV.", "check_against_measurements": {"summary": "This method failed its comparison with measurements on such contacts. Against published barriers of 12 compound contacts on Si and Ge, half of them sputtered nitrides and most with one reading, it was 0.30 eV off (root mean square). The difference between two contacts was 0.36 eV off, which is worse than the 0.26 eV of predicting none, and had the right sign in only 7 of 18 pairs that differ by 0.2 eV or more. Three of the nitrides, including the worst miss, had an amorphous layer at the interface, which the calculation lacks, but it fails without them too. SiGe and interface energies are unchecked. So these values are this method's, and aren't known to be a real contact's.", "properties": {}}, "notes": ["every interface is clean and at 0 K; the search lets the outer 3 to 4 Å of each crystal mix, which for a reactive metal can take up most or all of the contact, as that may be only 11 Å thick", "the search is short and can miss the lowest arrangement, and the barriers have no image lowering or band bending", "the k-mesh is shifted to leave out the zone's centre, so states at a band's very edge aren't sampled; a negative barrier means that the Fermi level lies in the band, and its size is rough", "VASP supplied the band edges' small steps from the k-mesh to the true extrema, and the spin–orbit shift"], "caution": "Some of these results are doubtful; see the notes after them.", "electron_barrier_eV": 0.59, "hole_barrier_eV": 0.53, "hse06_band_gap_eV": 1.12, "interface_energy_J_per_m2": -0.73, "values_are": "means over the cells", "cells_without_a_result": 0, "barrier_standard_error_eV": 0.1, "barrier_standard_error_is": "from the 0.14 eV by which such a contact's cells usually scatter", "chemical_potentials_against_the_elements_eV": {"Si": 0.0, "Ta": -1.3, "Rh": -0.43}, "cells": [{"contact_face": "(110)", "contact_strains_percent": [-0.4, -0.4], "area_angstrom2": 41.8, "formula": "Rh31Si50Ta8", "electron_barrier_eV": 0.53, "hole_barrier_eV": 0.59, "interface_energy_J_per_m2": -0.88, "rough_electron_barriers_at_the_semiconductors_upper_and_lower_faces_from_the_field_in_its_middle_eV": [0.65, 0.41], "depth_of_the_deepest_atom_whose_bonding_differs_from_the_bulks_angstrom": 3.7, "k_mesh": [4, 4, 1], "largest_force_eV_per_angstrom": 0.035, "relaxation_settled": true, "thickest_mixed_layer_angstrom": 5.0, "contact_atoms": 39, "contact_atoms_over_3.6_angstrom_from_the_semiconductors": 14, "structure_from_the_learned_potential": {"lattice_angstrom": [[3.846, 5.44, 0.0], [-3.846, 5.44, 0.0], [2.641, 1.537, 35.66]], "species": ["Rh", "Rh", "Rh", "Rh", "Ta", "Ta", "Rh", "Rh", "Si", "Si", "Rh", "Rh", "Rh", "Si", "Si", "Si", "Si", "Si", "Si", "Si", "Si", "Si", "Si", "Si", "Si", "Si", "Si", "Si", "Si", "Si", "Si", "Si", "Si", "Si", "Si", "Si", "Si", "Si", "Si", "Si", "Si", "Si", "Si", "Si", "Si", "Si", "Si", "Si", "Si", "Si", "Si", "Si", "Si", "Rh", "Si", "Si", "Rh", "Si", "Si", "Si", "Rh", "Rh", "Rh", "Si", "Si", "Rh", "Rh", "Rh", "Si", "Rh", "Rh", "Ta", "Ta", "Rh", "Rh", "Rh", "Rh", "Rh", "Rh", "Ta", "Ta", "Rh", "Rh", "Rh", "Rh", "Rh", "Rh", "Ta", "Ta"], "cartesian_positions_angstrom": [[-0.017, 6.776, -13.951], [0.032, 1.336, -13.948], [0.01, 4.09, -13.949], [0.004, 9.529, -13.951], [1.93, 5.474, -12.794], [-1.913, 5.44, -12.667], [1.93, 8.161, -12.583], [-1.916, 8.15, -12.462], [-0.027, 3.686, -11.488], [0.041, 9.13, -11.488], [-0.063, 1.3, -11.128], [0.075, 6.744, -11.125], [1.924, 4.678, -10.343], [-1.916, 7.428, -10.0], [1.932, 7.008, -9.74], [-0.696, 5.093, -9.653], [-3.137, 5.092, -9.652], [-1.917, 8.246, -7.786], [1.93, 8.099, -7.64], [-0.041, 4.085, -7.648], [0.055, 9.522, -7.648], [-1.921, 6.849, -5.819], [1.928, 6.755, -5.74], [-3.817, 5.457, -5.755], [-0.024, 5.46, -5.754], [0.0, 9.519, -3.846], [0.0, 4.08, -3.846], [1.923, 2.72, -3.846], [-1.923, 2.72, -3.846], [-1.923, 6.8, -1.923], [1.923, 6.8, -1.923], [-3.846, 5.44, -1.923], [0.0, 5.44, -1.923], [0.0, 9.519, 0.0], [0.0, 4.08, 0.0], [-1.923, 8.159, 0.0], [-1.923, 2.72, 0.0], [-1.923, 6.8, 1.923], [1.923, 6.8, 1.923], [-3.846, 5.44, 1.923], [0.0, 5.44, 1.923], [0.0, 9.519, 3.846], [0.0, 4.08, 3.846], [-1.923, 8.159, 3.846], [-1.923, 2.72, 3.846], [-1.913, 6.822, 5.825], [1.9, 6.764, 5.726], [-3.84, 5.483, 5.727], [-0.01, 5.386, 5.836], [0.024, 9.542, 7.594], [-1.951, 2.699, 7.605], [1.972, 2.746, 7.788], [-0.037, 4.047, 7.88], [-0.837, 6.1, 8.75], [1.273, 6.652, 9.32], [-3.435, 5.323, 9.544], [0.993, 2.23, 9.988], [-1.276, 5.635, 10.9], [2.572, 3.673, 10.899], [-1.026, 3.102, 10.888], [2.666, 6.178, 11.154], [0.838, 9.503, 11.645], [0.661, 4.389, 11.98], [0.655, 7.085, 12.387], [0.894, 1.9, 12.402], [-1.28, 5.824, 13.217], [-1.196, 2.782, 13.295], [-1.105, 8.659, 13.47], [2.642, 5.748, 13.715], [0.709, 6.935, 14.782], [0.723, 1.503, 14.789], [-2.968, 4.251, 14.827], [0.601, 4.23, 14.823], [2.642, 5.577, 16.177], [-1.194, 5.621, 16.17], [-1.194, 8.335, 16.195], [-1.201, 2.876, 16.168], [0.725, 4.246, 17.542], [0.726, 9.692, 17.542], [0.737, 1.534, 17.547], [0.716, 6.969, 17.566], [-1.188, 8.332, 18.939], [-1.207, 2.887, 18.929], [-1.192, 5.6, 18.929], [2.644, 5.597, 18.944], [0.726, 1.529, 20.273], [0.725, 6.96, 20.346], [0.726, 9.69, 20.294], [0.725, 4.248, 20.302]]}, "structure_relaxed_in_r2scan": {"lattice_angstrom": [[3.846, 5.44, 0.0], [-3.846, 5.44, 0.0], [2.659, 1.533, 35.644]], "species": ["Rh", "Rh", "Rh", "Rh", "Ta", "Ta", "Rh", "Rh", "Si", "Si", "Rh", "Rh", "Rh", "Si", "Si", "Si", "Si", "Si", "Si", "Si", "Si", "Si", "Si", "Si", "Si", "Si", "Si", "Si", "Si", "Si", "Si", "Si", "Si", "Si", "Si", "Si", "Si", "Si", "Si", "Si", "Si", "Si", "Si", "Si", "Si", "Si", "Si", "Si", "Si", "Si", "Si", "Si", "Si", "Rh", "Si", "Si", "Rh", "Si", "Si", "Si", "Rh", "Rh", "Rh", "Si", "Si", "Rh", "Rh", "Rh", "Si", "Rh", "Rh", "Ta", "Ta", "Rh", "Rh", "Rh", "Rh", "Rh", "Rh", "Ta", "Ta", "Rh", "Rh", "Rh", "Rh", "Rh", "Rh", "Ta", "Ta"], "cartesian_positions_angstrom": [[-0.012, 6.787, -13.965], [0.025, 1.347, -13.955], [0.016, 4.094, -13.941], [-0.004, 9.53, -13.941], [1.931, 5.479, -12.809], [-1.919, 5.463, -12.728], [1.93, 8.139, -12.62], [-1.915, 8.137, -12.488], [-0.031, 3.671, -11.508], [0.045, 9.107, -11.502], [-0.06, 1.305, -11.125], [0.072, 6.74, -11.124], [1.926, 4.694, -10.366], [-1.918, 7.386, -9.997], [1.93, 7.008, -9.749], [-0.698, 5.102, -9.638], [-3.14, 5.101, -9.64], [-1.92, 8.231, -7.79], [1.927, 8.101, -7.633], [-0.042, 4.087, -7.631], [0.049, 9.526, -7.633], [-1.922, 6.845, -5.816], [1.926, 6.755, -5.734], [-3.821, 5.454, -5.741], [-0.021, 5.456, -5.741], [0.0, 9.519, -3.846], [0.0, 4.08, -3.846], [1.923, 2.72, -3.846], [-1.923, 2.72, -3.846], [-1.923, 6.8, -1.923], [1.923, 6.8, -1.923], [-3.846, 5.44, -1.923], [0.0, 5.44, -1.923], [0.0, 9.519, 0.0], [0.0, 4.08, 0.0], [-1.923, 8.159, 0.0], [-1.923, 2.72, 0.0], [-1.923, 6.8, 1.923], [1.923, 6.8, 1.923], [-3.846, 5.44, 1.923], [0.0, 5.44, 1.923], [0.0, 9.519, 3.846], [0.0, 4.08, 3.846], [-1.923, 8.159, 3.846], [-1.923, 2.72, 3.846], [-1.921, 6.831, 5.83], [1.886, 6.771, 5.727], [-3.849, 5.493, 5.72], [-0.026, 5.399, 5.803], [0.006, 9.565, 7.59], [-1.984, 2.708, 7.613], [1.94, 2.794, 7.801], [-0.077, 4.072, 7.827], [-0.909, 6.125, 8.716], [1.221, 6.637, 9.348], [-3.376, 5.348, 9.528], [0.973, 2.249, 9.966], [-1.188, 5.536, 10.873], [2.609, 3.655, 10.847], [-1.033, 3.072, 10.876], [2.667, 6.165, 11.137], [0.847, 9.507, 11.633], [0.687, 4.321, 11.951], [0.661, 7.125, 12.382], [0.929, 1.865, 12.377], [-1.223, 5.827, 13.158], [-1.173, 2.743, 13.252], [-1.108, 8.654, 13.458], [2.652, 5.739, 13.71], [0.719, 6.956, 14.762], [0.752, 1.504, 14.753], [-2.956, 4.247, 14.84], [0.626, 4.22, 14.837], [2.663, 5.593, 16.139], [-1.175, 5.622, 16.125], [-1.173, 8.327, 16.151], [-1.182, 2.872, 16.133], [0.751, 4.246, 17.52], [0.738, 9.693, 17.521], [0.758, 1.526, 17.535], [0.732, 6.957, 17.554], [-1.17, 8.325, 18.908], [-1.192, 2.878, 18.893], [-1.179, 5.601, 18.902], [2.664, 5.594, 18.917], [0.742, 1.522, 20.245], [0.74, 6.953, 20.311], [0.744, 9.683, 20.254], [0.74, 4.242, 20.249]]}}, {"contact_face": "(110)", "contact_strains_percent": [-0.4, -0.4], "area_angstrom2": 62.8, "formula": "Rh47Si87Ta12", "electron_barrier_eV": 0.66, "hole_barrier_eV": 0.46, "interface_energy_J_per_m2": -0.57, "rough_electron_barriers_at_the_semiconductors_upper_and_lower_faces_from_the_field_in_its_middle_eV": [0.72, 0.59], "k_mesh": [4, 4, 1], "largest_force_eV_per_angstrom": 0.088, "relaxation_settled": true, "thickest_mixed_layer_angstrom": 3.2, "contact_atoms": 59, "contact_atoms_over_3.6_angstrom_from_the_semiconductors": 26, "structure_from_the_learned_potential": {"lattice_angstrom": [[3.846, 5.44, 0.0], [-7.693, 5.44, 0.0], [-1.73, 2.569, 40.023]], "species": ["Ta", "Ta", "Ta", "Rh", "Rh", "Rh", "Si", "Rh", "Rh", "Rh", "Rh", "Rh", "Si", "Si", "Si", "Si", "Rh", "Si", "Rh", "Rh", "Si", "Rh", "Rh", "Si", "Si", "Si", "Si", "Si", "Si", "Si", "Si", "Si", "Si", "Si", "Si", "Si", "Si", "Si", "Si", "Si", "Si", "Si", "Si", "Si", "Si", "Si", "Si", "Si", "Si", "Si", "Si", "Si", "Si", "Si", "Si", "Si", "Si", "Si", "Si", "Si", "Si", "Si", "Si", "Si", "Si", "Si", "Si", "Si", "Si", "Si", "Si", "Si", "Si", "Si", "Si", "Si", "Si", "Si", "Si", "Si", "Si", "Si", "Si", "Si", "Si", "Si", "Si", "Si", "Si", "Si", "Si", "Si", "Si", "Si", "Si", "Si", "Si", "Si", "Si", "Rh", "Rh", "Si", "Si", "Si", "Rh", "Rh", "Rh", "Rh", "Rh", "Si", "Rh", "Rh", "Ta", "Ta", "Rh", "Ta", "Rh", "Rh", "Rh", "Rh", "Rh", "Rh", "Rh", "Rh", "Rh", "Ta", "Ta", "Ta", "Rh", "Rh", "Rh", "Rh", "Rh", "Rh", "Rh", "Rh", "Rh", "Ta", "Ta", "Ta", "Rh", "Rh", "Rh", "Rh", "Rh", "Rh"], "cartesian_positions_angstrom": [[-1.498, 7.375, -17.097], [-0.226, 3.913, -16.948], [-6.535, 5.362, -16.934], [-2.653, 2.881, -16.982], [-4.066, 6.378, -16.916], [2.356, 4.725, -16.764], [-5.709, 7.898, -16.038], [-0.397, 1.637, -15.604], [-4.716, 4.04, -15.511], [0.362, 6.339, -15.46], [-2.189, 5.104, -15.432], [-3.491, 8.572, -15.265], [-2.211, 2.864, -14.529], [1.307, 4.435, -14.512], [-1.71, 7.204, -14.452], [-7.428, 5.251, -14.193], [-5.564, 6.754, -14.012], [-3.708, 5.308, -13.626], [-0.074, 3.11, -13.163], [2.248, 6.145, -13.166], [-3.817, 7.844, -12.92], [-2.005, 9.482, -12.928], [-0.076, 7.429, -12.884], [0.344, 5.168, -12.061], [1.763, 2.599, -11.8], [-4.291, 10.03, -11.77], [-3.755, 4.121, -11.605], [-1.96, 7.504, -11.59], [-1.821, 2.624, -11.597], [-5.785, 6.798, -9.746], [0.103, 5.502, -9.674], [-0.031, 0.032, -9.621], [-3.899, 5.363, -9.603], [-1.87, 1.487, -9.52], [-1.94, 6.662, -9.466], [-5.76, 8.129, -7.766], [0.06, 4.105, -7.753], [-3.852, 9.507, -7.726], [-1.945, 8.14, -7.65], [-3.879, 4.057, -7.66], [-1.893, 2.802, -7.627], [-1.922, 6.775, -5.747], [-5.776, 6.808, -5.794], [-1.906, 1.376, -5.76], [-3.863, 5.442, -5.76], [-0.001, -0.008, -5.787], [0.028, 5.442, -5.792], [-3.846, 4.08, -3.846], [-3.846, 9.519, -3.846], [0.0, 4.08, -3.846], [-1.923, 8.159, -3.846], [1.923, 2.72, -3.846], [-1.923, 2.72, -3.846], [-1.923, 6.8, -1.923], [-5.77, 6.8, -1.923], [-1.923, 1.36, -1.923], [-3.846, 5.44, -1.923], [0.0, 0.0, -1.923], [0.0, 5.44, -1.923], [-3.846, 4.08, 0.0], [-3.846, 9.519, 0.0], [0.0, 4.08, 0.0], [-1.923, 8.159, 0.0], [1.923, 2.72, 0.0], [-1.923, 2.72, 0.0], [-1.923, 6.8, 1.923], [-5.77, 6.8, 1.923], [-1.923, 1.36, 1.923], [-3.846, 5.44, 1.923], [0.0, 0.0, 1.923], [0.0, 5.44, 1.923], [-3.846, 4.08, 3.846], [-3.846, 9.519, 3.846], [0.0, 4.08, 3.846], [-1.923, 8.159, 3.846], [1.923, 2.72, 3.846], [-1.923, 2.72, 3.846], [-1.936, 6.786, 5.776], [-5.773, 6.795, 5.756], [-1.917, 1.373, 5.791], [-3.867, 5.424, 5.796], [0.001, -0.011, 5.791], [0.007, 5.457, 5.739], [0.018, 4.072, 7.618], [-1.925, 2.784, 7.695], [-5.743, 8.156, 7.665], [-3.896, 4.043, 7.729], [-3.838, 9.526, 7.738], [-1.963, 8.094, 7.734], [0.085, 5.502, 9.44], [-5.741, 6.763, 9.557], [-1.893, 1.474, 9.624], [-0.023, 0.026, 9.678], [-1.968, 6.717, 9.715], [-3.875, 5.285, 9.772], [-2.522, 8.405, 11.333], [1.144, 4.799, 11.383], [-3.57, 3.31, 11.399], [-5.444, 7.968, 11.545], [-4.214, 10.025, 11.83], [-1.983, 1.667, 12.037], [-4.367, 5.491, 12.316], [-0.07, 2.926, 12.45], [-1.592, 6.4, 12.594], [-3.746, 7.587, 13.3], [-6.327, 6.58, 13.318], [-2.484, 4.204, 13.321], [-1.263, 8.763, 13.333], [0.175, 5.121, 13.487], [2.856, 5.878, 13.842], [-0.652, 2.693, 14.748], [-3.231, 9.874, 14.846], [1.968, 3.438, 14.833], [0.602, 7.369, 14.85], [-1.881, 6.354, 14.923], [-4.436, 5.413, 14.999], [-6.411, 6.756, 16.178], [2.54, 5.866, 16.209], [-2.514, 4.06, 16.215], [0.038, 4.966, 16.21], [-1.254, 8.593, 16.221], [-3.827, 7.66, 16.214], [0.671, 7.231, 17.573], [-4.47, 5.407, 17.603], [1.942, 3.589, 17.533], [-1.881, 6.314, 17.631], [-3.213, 9.945, 17.563], [-0.609, 2.693, 17.585], [0.026, 4.949, 18.948], [-1.261, 8.584, 18.974], [-6.394, 6.772, 18.95], [-2.536, 4.042, 18.976], [-3.83, 7.683, 18.957], [2.572, 5.856, 18.984], [-1.893, 6.33, 20.373], [-3.196, 9.944, 20.319], [-0.618, 2.674, 20.366], [-4.436, 5.4, 20.342], [1.927, 3.585, 20.359], [0.657, 7.249, 20.372], [-2.517, 4.039, 21.724], [-3.819, 7.684, 21.7], [2.536, 5.855, 21.769], [-1.251, 8.618, 21.744], [-6.367, 6.734, 21.693], [-0.014, 4.954, 21.681]]}, "structure_relaxed_in_r2scan": {"lattice_angstrom": [[3.846, 5.44, 0.0], [-7.693, 5.44, 0.0], [-1.744, 2.566, 39.997]], "species": ["Ta", "Ta", "Ta", "Rh", "Rh", "Rh", "Si", "Rh", "Rh", "Rh", "Rh", "Rh", "Si", "Si", "Si", "Si", "Rh", "Si", "Rh", "Rh", "Si", "Rh", "Rh", "Si", "Si", "Si", "Si", "Si", "Si", "Si", "Si", "Si", "Si", "Si", "Si", "Si", "Si", "Si", "Si", "Si", "Si", "Si", "Si", "Si", "Si", "Si", "Si", "Si", "Si", "Si", "Si", "Si", "Si", "Si", "Si", "Si", "Si", "Si", "Si", "Si", "Si", "Si", "Si", "Si", "Si", "Si", "Si", "Si", "Si", "Si", "Si", "Si", "Si", "Si", "Si", "Si", "Si", "Si", "Si", "Si", "Si", "Si", "Si", "Si", "Si", "Si", "Si", "Si", "Si", "Si", "Si", "Si", "Si", "Si", "Si", "Si", "Si", "Si", "Si", "Rh", "Rh", "Si", "Si", "Si", "Rh", "Rh", "Rh", "Rh", "Rh", "Si", "Rh", "Rh", "Ta", "Ta", "Rh", "Ta", "Rh", "Rh", "Rh", "Rh", "Rh", "Rh", "Rh", "Rh", "Rh", "Ta", "Ta", "Ta", "Rh", "Rh", "Rh", "Rh", "Rh", "Rh", "Rh", "Rh", "Rh", "Ta", "Ta", "Ta", "Rh", "Rh", "Rh", "Rh", "Rh", "Rh"], "cartesian_positions_angstrom": [[-1.501, 7.383, -17.104], [-0.216, 3.893, -16.984], [-6.53, 5.387, -16.942], [-2.63, 2.879, -16.958], [-4.048, 6.385, -16.877], [2.383, 4.72, -16.735], [-5.696, 7.919, -16.03], [-0.406, 1.635, -15.58], [-4.684, 4.058, -15.473], [0.348, 6.33, -15.481], [-2.159, 5.074, -15.387], [-3.456, 8.575, -15.255], [-2.254, 2.819, -14.519], [1.285, 4.456, -14.516], [-1.703, 7.186, -14.432], [-7.425, 5.258, -14.188], [-5.532, 6.732, -14.031], [-3.69, 5.301, -13.593], [-0.077, 3.115, -13.175], [2.239, 6.117, -13.167], [-3.823, 7.873, -12.935], [-2.007, 9.486, -12.92], [-0.086, 7.436, -12.861], [0.35, 5.149, -12.027], [1.729, 2.564, -11.827], [-4.29, 10.038, -11.765], [-3.75, 4.1, -11.588], [-1.99, 7.489, -11.605], [-1.798, 2.614, -11.617], [-5.796, 6.792, -9.743], [0.097, 5.513, -9.66], [-0.04, 0.014, -9.604], [-3.907, 5.347, -9.6], [-1.867, 1.494, -9.524], [-1.958, 6.657, -9.461], [-5.773, 8.127, -7.763], [0.057, 4.114, -7.744], [-3.864, 9.502, -7.71], [-1.957, 8.14, -7.65], [-3.889, 4.055, -7.654], [-1.896, 2.807, -7.632], [-1.926, 6.772, -5.75], [-5.78, 6.808, -5.795], [-1.909, 1.382, -5.763], [-3.87, 5.44, -5.76], [-0.006, -0.006, -5.782], [0.026, 5.444, -5.79], [-3.846, 4.08, -3.846], [-3.846, 9.519, -3.846], [0.0, 4.08, -3.846], [-1.923, 8.159, -3.846], [1.923, 2.72, -3.846], [-1.923, 2.72, -3.846], [-1.923, 6.8, -1.923], [-5.77, 6.8, -1.923], [-1.923, 1.36, -1.923], [-3.846, 5.44, -1.923], [0.0, 0.0, -1.923], [0.0, 5.44, -1.923], [-3.846, 4.08, 0.0], [-3.846, 9.519, 0.0], [0.0, 4.08, 0.0], [-1.923, 8.159, 0.0], [1.923, 2.72, 0.0], [-1.923, 2.72, 0.0], [-1.923, 6.8, 1.923], [-5.77, 6.8, 1.923], [-1.923, 1.36, 1.923], [-3.846, 5.44, 1.923], [0.0, 0.0, 1.923], [0.0, 5.44, 1.923], [-3.846, 4.08, 3.846], [-3.846, 9.519, 3.846], [0.0, 4.08, 3.846], [-1.923, 8.159, 3.846], [1.923, 2.72, 3.846], [-1.923, 2.72, 3.846], [-1.933, 6.779, 5.769], [-5.77, 6.797, 5.754], [-1.908, 1.373, 5.787], [-3.869, 5.424, 5.788], [0.006, -0.01, 5.786], [0.016, 5.46, 5.736], [0.03, 4.08, 7.609], [-1.912, 2.799, 7.674], [-5.739, 8.15, 7.666], [-3.891, 4.039, 7.71], [-3.828, 9.515, 7.726], [-1.954, 8.077, 7.731], [0.111, 5.514, 9.437], [-5.731, 6.757, 9.575], [-1.87, 1.483, 9.587], [-0.024, 0.033, 9.636], [-1.965, 6.684, 9.706], [-3.873, 5.25, 9.766], [-2.464, 8.375, 11.326], [1.173, 4.794, 11.385], [-3.597, 3.323, 11.394], [-5.457, 7.999, 11.546], [-4.155, 10.023, 11.794], [-1.96, 1.693, 11.995], [-4.444, 5.472, 12.327], [-0.069, 2.962, 12.451], [-1.68, 6.361, 12.595], [-3.768, 7.571, 13.306], [-6.35, 6.629, 13.344], [-2.5, 4.197, 13.345], [-1.241, 8.716, 13.355], [0.167, 5.131, 13.473], [2.84, 5.891, 13.83], [-0.627, 2.709, 14.784], [-3.247, 9.887, 14.832], [1.944, 3.483, 14.904], [0.616, 7.358, 14.881], [-1.872, 6.366, 14.929], [-4.449, 5.413, 15.02], [-6.414, 6.757, 16.189], [2.554, 5.878, 16.218], [-2.508, 4.062, 16.205], [0.025, 4.968, 16.204], [-1.266, 8.601, 16.216], [-3.828, 7.67, 16.19], [0.657, 7.229, 17.582], [-4.468, 5.407, 17.622], [1.941, 3.601, 17.557], [-1.896, 6.312, 17.636], [-3.209, 9.949, 17.55], [-0.611, 2.701, 17.596], [0.016, 4.957, 18.957], [-1.264, 8.583, 18.977], [-6.392, 6.78, 18.957], [-2.536, 4.044, 18.968], [-3.831, 7.682, 18.959], [2.564, 5.863, 18.974], [-1.898, 6.324, 20.363], [-3.205, 9.951, 20.289], [-0.622, 2.679, 20.366], [-4.444, 5.401, 20.324], [1.929, 3.588, 20.349], [0.656, 7.252, 20.345], [-2.525, 4.036, 21.728], [-3.83, 7.696, 21.709], [2.536, 5.855, 21.765], [-1.254, 8.626, 21.756], [-6.364, 6.736, 21.707], [-0.002, 4.971, 21.676]]}}], "notes_on_the_results": {"notes": ["the chemical potentials given are in the middle of the range that the two crystals allow; the search could add or remove atoms at those, as if from a reservoir, and the interface energy includes what that gained; had the two crystals been their only source, with pure elements left over, the same cells would give about −0.1 J/m², or less if those elements reacted in turn", "in all of its cells the two crystals have mixed, so the interface isn't abrupt: the barrier there is that of the mixed layer found, and not of the contact's own crystal and face, and the interface energy includes the heat of that reaction, as far as this thin cell and short search let it go"]}, "run_times": ["structure search with the learned potential PET-MAD, 4 runs (89 to 146 atoms): 556 to 955 s each on 16 vCPUs (AMD EPYC, Intel Xeon).", "r²SCAN relaxation in our DFT code, 2 runs (89 to 146 atoms): 79 to 113 s each on 16 vCPUs (AMD EPYC, Intel Xeon).", "r²SCAN single point in our DFT code (89 atoms): 225 s on 16 vCPUs (Intel Xeon).", "r²SCAN single point in our DFT code (146 atoms): 305 s on 16 vCPUs (Intel Xeon)."]}